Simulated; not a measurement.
{"formula": "Ba2PtZrO6", "space_group": "Fm-3m", "property": "quasiparticle band gap", "method": {"name": "G₀W₀ from r²SCAN, without phonons or spin–orbit coupling, but for the values that name the coupling", "program": "dft", "known_error": "In our tests on nine compounds of Fe, Co, Ni, Ru or Pt without moments, whose gaps are under 3 eV, G₀W₀ from r²SCAN missed the measured gap by 0.25 eV on average, and was usually too wide."}, "notes": ["For the gap with spin–orbit coupling, each band edge is moved as the coupling moves it in r²SCAN.", "Excitons absorb light below this gap: by some tens of meV in a covalent semiconductor, by up to several tenths of an eV in an oxide, and by 1 to 4 eV where molecular ions or separate groups, such as NO₂⁻ or VO₄³⁻, hold them.", "The DFT code gives the quasiparticle levels, and our own scripts extrapolate them in plane waves and k-points and interpolate them onto a denser mesh of k-points."], "values": {"band_gap_eV": 3.57, "gap_type": "direct, or nearly so", "valence_top_at": "X", "conduction_bottom_at": "X", "least_direct_gap_eV": 3.57, "numerical_error_eV": 0.06, "quasiparticle_weight_at_valence_top": 0.76, "quasiparticle_weight_at_conduction_bottom": 0.79, "gap_between_the_same_states_in_r²SCAN_eV": 2.01, "gap_between_the_same_states_with_bare_exchange_eV": 12.0, "band_gap_with_spin_orbit_eV": 3.45, "gap_type_with_spin_orbit": "indirect, but nearly direct", "conduction_bottom_with_spin_orbit_at": "Γ", "least_direct_gap_with_spin_orbit_eV": 3.47}, "structure": {"cell": {"a": 8.211}, "sites": [["Ba", "8c", 0.25, 0.25, 0.25], ["Pt", "4a", 0, 0, 0], ["Zr", "4b", 0.5, 0.5, 0.5], ["O", "24e", 0.2464, 0, 0]], "relaxed_in": "r²SCAN", "starting_structure": "a calculated one from the Alexandria database"}, "ground_state": {"method": "r²SCAN", "program": "dft", "energy_above_hull_meV_per_atom": 0, "band_gap_eV": 2.01, "band_gap_with_spin_orbit_eV": 1.89, "magnetic_order": "none"}, "notes_on_the_results": {"notes": ["Other k-points, in another valley or along a flat band, lie so near an edge in energy that whether the gap is direct is too close to tell. Taken at face value, the valence band is 0.02 eV lower at W than at X, and the conduction band is about as high at Γ as at X.", "On 128 k-points, with the screening and the empty bands cut off at 100 eV, G₀W₀'s gap is an unconverged 3.45 eV. Extrapolating the mesh, from 64 and 128 points, changes that by 0.00 eV. Extrapolating the basis, by runs with harder PAW files and cutoffs of up to 260 eV on a coarser mesh, and by a remainder that is fitted to higher cutoffs in small cells, changes it by +0.12 eV. The numerical error is about ±0.06 eV, mostly from the basis."]}, "run_times": {"this_property": ["G₀W₀@r²SCAN quasiparticle energies with their ground state, 6 runs (10 atoms): from 8 s (4 k-points, 357 bands, 100 eV screening cutoff) to 36 s (4 k-points, 1,361 bands, 260 eV screening cutoff) on 4 vCPUs (Intel Xeon), summing to 2.0 min.", "G₀W₀@r²SCAN quasiparticle energies with their ground state (10 atoms, 128 k-points, 357 bands, 100 eV screening cutoff): 11 s on 16 vCPUs (AMD EPYC).", "r²SCAN single point with band energies (10 atoms, 4×4×4 k-mesh, bands at 9 k-points): 8 s on 4 vCPUs (Intel Xeon).", "r²SCAN+SOC single point with band energies (10 atoms, 4×4×4 k-mesh, with a search for the band edges over many further k-points): 10 s on 16 vCPUs (Intel Xeon).", "Together these used 14 vCPU-minutes."]}}